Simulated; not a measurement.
{"formula": "Ca2RhIr3Ge4", "space_group": "P-4m2", "property": "band gap", "method": {"name": "HSE06, without phonons or spin–orbit coupling", "program": "dft", "known_error": "In our tests HSE06 closed several narrow gaps, of up to 0.3 eV, and an optical one of 0.75 eV. A zero can also be false where the real crystal has a lower symmetry."}, "values": {"band_gap_eV": 0.0, "band_gap_with_spin_orbit_eV": null}, "structure": {"cell": {"a": 4.21, "c": 10.124}, "sites": [["Ca", "2g", 0, 0.5, 0.2494], ["Rh", "1a", 0, 0, 0], ["Ir", "1b", 0.5, 0.5, 0], ["Ir", "2g", 0, 0.5, 0.6294], ["Ge", "1c", 0.5, 0.5, 0.5], ["Ge", "1d", 0, 0, 0.5], ["Ge", "2g", 0, 0.5, 0.8724]], "relaxed_in": "r²SCAN", "starting_structure": "a calculated one from the Alexandria database"}, "ground_state": {"method": "r²SCAN", "program": "dft", "energy_above_hull_meV_per_atom": 44, "band_gap_eV": 0.0, "band_gap_with_spin_orbit_eV": 0.0, "magnetic_order": "none"}, "notes_on_the_results": {"notes": ["HSE06 with spin–orbit coupling wasn't run, since so plain a metal would have no gap with it either."]}, "run_times": {"this_property": ["HSE06 single point with band energies (10 atoms, 147 k-points, bands at 11 k-points): 43 s on 16 vCPUs (AMD EPYC)."]}}